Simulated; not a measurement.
{"formula": "BaAl2Te4", "space_group": "P4/nbm", "property": "point defect", "of": {"defect": "Al on Te's site"}, "method": {"name": "HSE06 supercell at one k-point, with the atoms held where r²SCAN+rVV10 left them after a search in PBEsol, and corrected for its size", "program": "VASP 6.6.1, with our DFT code for the band gap and the permittivities, and pydefect 0.10.1 for the correction", "known_error": "This sort of defect wasn't checked systematically, but donors' levels deeper than 0.1 eV were 0.3 eV from measured ones on average, and anion vacancies' 0.5 eV."}, "notes": ["Charges from +3 to −3 were calculated, in a supercell of 56 atoms whose images lie 13.4 Å apart. There, at one mean-value k-point, away from Γ, VASP relaxed 23 defect structures with PBEsol, and then, with r²SCAN+rVV10, the best at each charge that the defect held. A relaxation stops, often at its first step in the second functional, once it is predicted to gain under 4 meV more in the first or 8 meV in the second, and that gain is counted. One that runs out of steps may have up to 50 meV left. The size correction (after Kumagai and Oba) uses a static permittivity of 8.7 to 10.6 by axis.", "The remaining notes are on the crystal's structure and ground state.", "The gap in r²SCAN+rVV10 is typically 20 to 30% too narrow, by our tests.", "With spin–orbit coupling a gap in r²SCAN+rVV10 is usually too narrow, so it needn't be nearer the real one than the gap without."], "caution": "Some of these results are doubtful; see the notes after them.", "values": {"host_band_gap_eV": 2.25, "stable_charges": [3, 1, 0, -1], "further_charges_may_be_stable": true, "transition_levels": [{"charges": "+3/+1", "above_valence_band_eV": 0.7, "below_conduction_band_eV": 1.56}, {"charges": "+1/0", "above_valence_band_eV": 1.43, "below_conduction_band_eV": 0.83}, {"charges": "0/-1", "above_valence_band_eV": 1.91, "below_conduction_band_eV": 0.34}]}, "structure": {"origin_choice": 2, "cell": {"a": 8.551, "c": 6.709}, "sites": [["Ba", "2a", 0.25, 0.25, 0], ["Al", "2c", 0.75, 0.25, 0], ["Al", "2d", 0.75, 0.25, 0.5], ["Te", "8m", 0.0821, 0.9179, 0.2513]], "relaxed_in": "r²SCAN+rVV10", "starting_structure": "a measured one from the Crystallography Open Database"}, "ground_state": {"method": "r²SCAN+rVV10", "program": "our DFT code", "energy_above_hull_meV_per_atom": 0, "magnetic_order": "none"}, "notes_on_the_results": {"notes": ["VASP then ran HSE06 on six of the defect's structures and on the perfect cell, with the atoms held. Those are the states that were stable in r²SCAN or might become so, and the hybrid hasn't tested any other charge. The valence-band top is the perfect cell's highest level, moved by r²SCAN's step from its k-point to the true top, and the gap of 2.3 eV is HSE06's by our DFT code. These values leave out spin–orbit coupling, which narrows the ground state's gap by 0.24 eV.", "As the Fermi level rises through the gap, the defect's charge goes from +3 to +1, then 0, then −1. (+3/+1) lies 0.70 eV above the valence-band top and 1.56 eV below the conduction-band bottom. It takes more than one electron at once (negative U), and there the charge +2 lies 0.14 eV higher. (+1/0) lies 1.43 eV above the valence-band top and 0.83 eV below the conduction-band bottom. (0/−1) lies 1.91 eV above the valence-band top and 0.34 eV below the conduction-band bottom.", "Counting from the valence-band top, the study from r²SCAN+rVV10's energies, in the same gap, has (+3/+1) at 0.69 eV; (+1/0) at 1.32 eV; (0/−1) at 1.94 eV.", "At a charge of −1, it has 2 Al at 2.58 to 2.69 Å and 1 Ba at 3.48 Å, where Te had 2 Al at 2.63 Å and 2 Ba at 3.60 Å (of which 1 Ba is now 3.89 Å away), and lies 0.4 Å off the site. At a charge of 0, with one unpaired electron and 53% of the atoms' spin on one Al and one Te, it has 2 Al at 2.52 to 2.65 Å and 1 Ba at 3.56 Å, where Te had 2 Al at 2.63 Å and 2 Ba at 3.60 Å (of which 1 Ba is now 4.17 Å away), and lies 0.5 Å off the site. At a charge of +1, it has 2 Al at 2.48 to 2.56 Å and 1 Ba at 3.60 Å, where Te had 2 Al at 2.63 Å and 2 Ba at 3.60 Å (of which 1 Ba is now 4.89 Å away), and lies 1.3 Å off the site. At a charge of +3, it has 3 Te at 2.86 to 3.04 Å and 2 Al at 2.98 to 3.10 Å, where Te had 2 Al at 2.63 Å and 2 Ba at 3.60 Å (of which 2 Ba are now 4.88 Å away), and lies 1.6 Å off the site, and one Al atom has moved 1.8 Å away from the defect's site.", "No charge more positive than +3 was calculated, though it may reach one, so a level may be missing. Only the nearest neighbours are listed, so longer bonds may be left out."]}, "run_times": {"this_property": ["Our DFT code, r²SCAN single point, 2 runs (14 atoms): 11 s (24 k-points) and 13 s (72 k-points) on 4 vCPUs (AMD EPYC).", "Our DFT code, r²SCAN single point with band energies (14 atoms, 24 k-points, bands at 34 k-points): 9 s on 16 vCPUs (AMD EPYC).", "Our DFT code, r²SCAN single point with band energies, 2 runs (14 atoms): 11 s (54 k-points, bands at 4 k-points) and 12 s (24 k-points, bands at 11 k-points) on 4 vCPUs (AMD EPYC).", "Our DFT code, HSE06 single point with band energies (14 atoms, 36 k-points, bands at 1 k-point): 1.8 min on 16 vCPUs (Intel Xeon).", "Our DFT code, r²SCAN DFPT Γ-point phonons, permittivity and Born charges with their ground state (14 atoms, 36 k-points, further k-points of its own for the field's response): 14 min on 4 vCPUs (AMD EPYC 7R32).", "pydefect, finite-size charge corrections, 31 runs: 2 to 4 s each on 4 vCPUs, summing to 76 s.", "Its runs, timed or not, include those on the perfect crystal, and the semilocal search for the defect's structures."]}}